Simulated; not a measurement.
{"film": "amorphous In–Ga–Zn oxide (In:Ga:Zn = 3:1:2)", "defect": "one added H", "method": "Plane-wave PAW DFT in VASP 6.6.1, with the potentials In_d, Ga_d_GW, Zn, O and H, at 450 eV, in a periodic amorphous cell of about 72 metal atoms, made self-consistent at the one k-point (¼, ¼, ¼). Each run begins with a rough one in PBEsol, which in a charged cell gives a BRMIX warning, as it starts from neutral atoms. Every run is a single point at a structure that r²SCAN relaxed in our DFT code, in a cell that a learned potential had quenched. A defect's structure is a minimum from a search about one site. It needn't be the lowest there, nor its charge the stable one. The cell has one defect for about 100 O, and a uniform background cancels any charge. Its O are matched to the perfect film's by the least movement, which also names any vacant site, and a distance from the defect is from the nearest of that site and its H. r²SCAN and LAK are meta-GGAs, and HSE06 is a screened hybrid. A shift is a core electron's binding energy, as XPS sees it, less its element's mean in the perfect cell. An initial-state shift has no hole, and is that of the depth of r²SCAN's 1s level, for the metals too. A shift with the hole comes from the cost in total energy of taking an electron from one atom's O 1s, In 3d, Ga 2p or Zn 2p shell and out of the cell, while the valence electrons relax, without spin, and the atoms and the other core electrons are held. That cost less the 1s level's depth is set against its mean over eight O, or two atoms of that metal, drawn at random from the perfect cell, and the difference is added to the initial-state shift. A defect's cell is aligned with the perfect one on the levels of the half of the atoms that lie furthest from the defect. The atoms described are any hydroxyl's O, the nearest metal to any H on metal and, where electrons are trapped, the nearby metal or pair of metals whose spheres gain most s electrons in r²SCAN. Beside an H, those must also match the metals that hold the electrons in our DFT code. If that leaves no O or no metal, the most changed one is added, which is that within 4 Å whose 1s level the defect moves most, up or down. In, Ga and Zn count as bonded to O within 2.65, 2.35 and 2.5 Å, and to H within 2.45, 2.2 and 2.25, and H to O within 1.3.", "film's_making": "The film is modelled by 7 cubic, periodic and stoichiometric cells of 168 atoms, with no surface and no hydrogen of their own. A learned potential cooled each from a melt, at 10 K/ps from 1,900 to 700 K, at no pressure. 1 more of this film's cells was dropped for beginning to crystallise. r²SCAN relaxed the cells to zero pressure, though a cube keeps a shear stress of about 1 GPa, and aged them: it put a vacancy (neutral, and +2) or a proton at each O, or a hydride beside each metal atom, relaxed, undid that and relaxed again, and kept any form that was over 0.04 eV lower with no O–O or metal–metal bond. A wider search can still find lower ones. A sputtered or ALD film isn't made so, and its structure may differ.", "known_errors": "An initial-state shift can have the wrong sign beside a defect: in our first 450 or so defects, r²SCAN's hole added 0.4 to 1.0 eV at a hydroxyl, and took 0.3 to 1.0 eV from a metal with trapped electrons, 0.2 ± 0.1 from a hydride's metal and 0.1 ± 0.2 from an O beside a vacancy. Beside a charged defect that was alone, with no free carriers, the shifts would be roughly 0.2 eV higher for each positive charge and lower for each negative one, which can be 100% of them, and that isn't added. The few drawn atoms leave the zero of the shifts with a hole unsure by about 0.04 eV, or 8% of a shift of 0.5 eV. In five defects' cells, a cutoff of 600 eV or four k-points moved r²SCAN's shifts by at most 0.01 eV, or 2% of their mean size. Between gases, such shifts were within about 5% of those of PySCF with all electrons, though each metal had only two or three gases. No larger cell was tried, and no second code has repeated a film.", "lab_check": "Against hydroxyls' measured O 1s shifts in eight crystalline hydroxides and oxyhydroxides, r²SCAN's were 14% (0.16 eV) off on average, mostly too small, which passes our bar of 25%. LAK's and HSE06's were 12% off. In amorphous InGaZnO₄, ZnGa₂O₄ and ZnAl₂O₄, seven separations of O 1s from a metal's line, less the same in that metal's own oxide, were 92% (0.23 eV) off in r²SCAN, which misses that bar, though the sources themselves scatter by 0.1 to 0.3 eV. The shifts of metal–metal bonds in GaSe and InSe had the right sign and were 33% too small, but are too few for a test. No shift at a vacancy or a hydride was checked.", "series": "XPS shifts: added H atoms in amorphous In–Ga–Zn oxide (In:Ga:Zn = 3:1:2)", "cell": {"name": "cell 4, site 73", "atoms_with_no_defect": "In36 Ga12 Zn24 O96", "side_Å": 12.93, "film's_density_g/cm³": 6.19}, "charge": "−1", "hydrogen_is": "H on metal", "atoms_within_4_Å_of_the_defect_or_described_below,_by_their_numbers_in_this_cell,_xyz_in_Å": "H 168: 0.00 0.00 0.00; Ga 47: -1.29 1.16 0.34; In 24: -0.25 -1.77 0.39; O 104: 0.25 1.53 1.68; O 154: -1.94 0.68 -1.39; O 77: 0.57 -1.79 -1.71; O 132: -2.09 0.35 1.82; O 151: 2.49 1.15 -0.83; Zn 61: 2.22 -0.58 -1.83; O 138: 0.14 -1.54 2.52; In 28: 2.20 1.65 1.16; O 73: -2.32 -2.00 0.35; In 6: -0.71 -0.59 -3.13; O 91: -1.45 3.04 0.30; In 15: -0.47 0.43 3.37; O 141: 1.12 0.45 -3.24; In 32: 1.54 2.31 -2.36; O 142: 0.43 -3.67 0.41; O 94: 3.23 -0.17 1.94; In 3: -3.42 -1.12 -1.28; O 158: 3.30 -1.87 -0.84; Ga 45: -3.22 -1.12 1.88", "about_this_form": ["The perfect film here is a lower form of the cell, to which the search for this defect led, though the drawn atoms are the first form's.", "This form came from a search for H on metal, which usually isn't the lowest at this charge: in r²SCAN a hydroxyl beside a metal–metal bond is often lower."], "atoms": [{"line": "O 1s of atom 104", "is": "the most changed O within 4 Å", "neighbours_(and_how_many_O_each_metal_has)": "In at 2.03 Å (5 O), Ga at 2.08 Å (4 O), In at 2.14 Å (6 O), In at 2.19 Å (6 O); H at 2.29 Å", "from_the_defect_Å": 2.29, "in_the_perfect_film": "Ga at 2.00 Å (4 O), In at 2.11 Å (5 O), In at 2.35 Å (5 O), In at 2.38 Å (6 O)", "moved_from_there_Å": 1.15, "initial-state_shift_in_r²SCAN_eV": 0.06, "of_which_the_change_from_the_perfect_film_eV": -0.32, "shift_with_the_hole_eV": {"r²SCAN": 0.05, "LAK": 0.01, "HSE06": 0.07}}, {"line": "Ga 2p of atom 47", "is": "the nearest metal to an H on metal", "neighbours": "O at 1.87, 1.88, 1.91 and 2.08 Å; H at 1.77 Å; nearest metal In at 3.11 Å", "from_the_defect_Å": 1.77, "in_the_perfect_film": "O at 1.85, 1.86, 1.86 and 2.00 Å; nearest metal In at 3.22 Å", "moved_from_there_Å": 0.33, "initial-state_shift_in_r²SCAN_eV": 0.36, "of_which_the_change_from_the_perfect_film_eV": 0.02, "shift_with_the_hole_eV": {"r²SCAN": 0.2, "LAK": 0.2, "HSE06": 0.21}}], "other_atoms_within_4_Å": {"columns": "the atom (and its neighbours), its distance from the defect in Å, its initial-state shift in r²SCAN, and the change in that from the perfect film, in eV", "rows": ["In 24 (4 O and 1 H, was 5 O) 1.83 -0.01 -0.09", "O 154 (In3Ga) 2.48 0.05 -0.20", "O 77 (In3Zn) 2.54 -0.46 -0.32", "O 132 (InGa2) 2.80 -0.16 -0.12", "O 151 (In3Zn) 2.86 0.37 0.10", "Zn 61 (5 O) 2.94 -0.45 0.02", "O 138 (In4) 2.96 0.06 -0.06", "In 28 (5 O) 2.99 0.10 -0.19", "O 73 (In2GaZn) 3.09 0.11 -0.07", "In 6 (6 O) 3.26 -0.30 -0.01", "O 91 (In2GaZn) 3.38 0.17 -0.29", "In 15 (6 O) 3.43 -0.38 -0.32", "O 141 (In3Zn) 3.46 -0.11 -0.03", "In 32 (5 O) 3.64 0.20 -0.01", "O 142 (In3) 3.72 -0.74 0.11", "O 94 (In3Zn) 3.77 0.44 0.02", "In 3 (6 O) 3.82 -0.32 -0.10", "O 158 (In2Zn2) 3.89 -0.28 -0.03", "Ga 45 (5 O) 3.89 0.08 -0.04"]}, "initial-state_shifts_in_r²SCAN_of_the_cell's_96_O": {"mean_change_from_the_perfect_film_of_the_12_within_4_Å_eV": -0.1, "greatest_eV": {"here": 0.66, "at_the_same_sites_in_the_perfect_film": 0.69}, "number_over_+0.8_eV": {"here": 0, "at_the_same_sites_in_the_perfect_film": 0}}, "rough_addition_to_the_shifts_beside_the_defect_if_it_were_alone,_with_no_background_or_free_carriers,_as_a_point_charge_in_the_film's_calculated_static_permittivity_eV": -0.19, "mean_seconds_for_one_hole_on_16_vCPUs,_with_the_last_two_starting_from_r²SCAN's_orbitals": {"the start in PBEsol": 341, "r²SCAN": 538, "LAK": 750, "HSE06": 3388}, "run_times": ["r²SCAN ground state, with core levels and field gradients, in VASP, 2 runs (168 to 169 atoms): 421 to 818 s each on 16 vCPUs (AMD EPYC, Intel Xeon).", "single points with a core hole in r²SCAN, then LAK, then HSE06, in VASP, 2 runs (169 atoms): 4,459 to 5,580 s each on 16 vCPUs (AMD EPYC).", "LAK ground state, with core levels and field gradients, in VASP (169 atoms): 629 s on 16 vCPUs (AMD EPYC).", "HSE06 ground state, with core levels and field gradients, in VASP (169 atoms): 3,375 s on 16 vCPUs (AMD EPYC)."]}